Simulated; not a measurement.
{"formula": "BaMgAu4Sn2", "space_group": "R-3m", "property": "relaxed structure and formation energy", "method": {"name": "r²SCAN", "program": "dft", "known_error": "On alloys and other crystals with few anions or none in our tests, it missed measured formation enthalpies by 0.05 eV per atom and volumes by 1.5% on average. Its competing phases and elements may have used any of our builds. Put on one zero, their energies agreed within 0.13 meV per atom in nine of ten, but about one magnetic run in fifty ended in another state."}, "notes": ["A learned potential took the relaxation's first steps, and DFT finished it. No distortion of lower symmetry was looked for, except any that an order of spins or orbitals brings, so the crystal may be unstable against one.", "The values with spin–orbit coupling rest on a further run, with no atom moved. All the others leave it out.", "The hull is built from a list of measured and predicted phases of these elements, in the same method. Most of those were relaxed by a learned potential and then loosely by DFT, which in a few left the potential's cell as it was.", "In our tests the cohesive energies of 22 transition metals missed by 0.4 eV per atom on average, and a compound carries its elements' errors in proportion.", "The states at the Fermi level are averaged over about 0.1 eV.", "A label such as Au1 counts that element's sites, in the structure's order.", "The formation energy is relative to bcc Ba, hcp Mg, fcc Au and grey Sn.", "Our list of phases has no other structure of this formula, so none was compared.", "r²SCAN puts grey tin, the reference for Sn, about 0.1 eV per atom too far below white tin, the metal (against the real difference in Mehl et al., arXiv:2010.07168). So a metal's formation energy can be about 0.1 eV too high for each Sn atom, as our fit to measured intermetallics also finds, with a wide scatter. That changes its energy above the hull only where elemental Sn is a competing phase."], "values": {"formation_energy_eV_per_atom": -0.496, "energy_above_hull_meV_per_atom": 84, "cohesive_energy_eV_per_atom": 3.49, "band_gap_eV": 0.0, "states_at_fermi_level_per_eV_per_atom": 0.32, "unenhanced_sommerfeld_coefficient_mJ_per_K2_per_mol_of_atoms": 0.75, "density_g_per_cm3": 10.46, "volume_Å3_per_atom": 23.55, "magnetic_order": "none", "formation_energy_with_spin_orbit_eV_per_atom": -0.492, "band_gap_with_spin_orbit_eV": 0.0, "states_at_fermi_level_with_spin_orbit_per_eV_per_atom": 0.33, "dimensions_of_bonding": 3, "is_polar": false, "nearest_neighbours_Å": {"Mg–Au": 2.78, "Au–Sn": 2.79, "Ba–Au": 3.43}, "neighbours": {"Ba": "6 Au at 3.43 Å and 6 Sn at 3.80 Å", "Mg": "8 Au (2 at 2.78 and 6 at 2.81 Å) [cube]", "Au1": "3 Mg at 2.81 Å, 4 Sn (1 at 2.84 and 3 at 3.15 Å) and 6 Au (3 at 3.01 and 3 at 3.47 Å)", "Au2": "1 Mg at 2.78 Å, 3 Sn at 2.79 Å, 3 Ba at 3.43 Å and 3 Au at 3.47 Å", "Sn": "7 Au (3 at 2.79, 1 at 2.84 and 3 at 3.15 Å), 3 Mg at 3.51 Å and 3 Ba at 3.80 Å"}, "lowest_mixture_of_other_formulas": [{"formula": "BaAu2Sn2", "space_group": "P4/nmm", "share_of_atoms": 0.625, "formation_energy_eV_per_atom": -0.641}, {"formula": "Mg2Au3", "space_group": "I4/mmm", "share_of_atoms": 0.208, "formation_energy_eV_per_atom": -0.533, "structure_is_from": "Alexandria"}, {"formula": "MgAu3", "space_group": "Cmcm", "share_of_atoms": 0.167, "formation_energy_eV_per_atom": -0.408, "structure_is_from": "the Materials Project"}], "energy_above_that_mixture_meV_per_atom": 84}, "structure": {"cell": {"a": 4.737, "c": 29.082}, "sites": [["Ba", "3a", 0, 0, 0], ["Mg", "3b", 0, 0, 0.5], ["Au", "6c", 0, 0, 0.1449], ["Au", "6c", 0, 0, 0.4046], ["Sn", "6c", 0, 0, 0.2425]], "relaxed_in": "r²SCAN", "before_relaxation": {"source": "a calculated one from the Alexandria database", "space_group": "R-3m", "cell": {"a": 4.763, "c": 29.531}, "sites": [["Ba", "3a", 0, 0, 0], ["Mg", "3b", 0, 0, 0.5], ["Au", "6c", 0, 0, 0.1428], ["Au", "6c", 0, 0, 0.4034], ["Sn", "6c", 0, 0, 0.2415]]}}, "notes_on_the_results": {"notes": ["No lower state came from starting with parallel spins."]}, "run_times": {"relaxation_and_ground_state": ["The learned potential PET-MAD, first guess at the structure, which DFT may not use (8 atoms): 11 s on 4 vCPUs (AMD EPYC).", "r²SCAN single point, 5 runs (8 atoms): from 8 s (50 k-points, spin-polarised) to 16 s (578 k-points) on 4 vCPUs (AMD EPYC), summing to 59 s.", "r²SCAN relaxation (8 atoms, 256 k-points, 5 steps): 7 s on 16 vCPUs (AMD EPYC).", "r²SCAN single point with band energies (8 atoms, 338 k-points, bands at 150 k-points): 8 s on 16 vCPUs (AMD EPYC).", "r²SCAN single point with density of states (8 atoms, 100 k-points, 800-point k-mesh for the density of states): 17 s on 4 vCPUs (AMD EPYC).", "r²SCAN+SOC single point with density of states (8 atoms, 100 k-points, 800-point k-mesh for the density of states): 16 s on 16 vCPUs (AMD EPYC).", "Together these used 14 vCPU-minutes."]}}